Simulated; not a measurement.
{"film": "amorphous In–Ga–Zn oxide (In:Ga:Zn = 1:3:6)", "atoms_in_a_cell": {"In": 7, "Ga": 21, "Zn": 42, "O": 84}, "method": "Plane-wave PAW calculations in our DFT code, on periodic amorphous cells of about 72 metal atoms, which a learned potential quenched and r²SCAN relaxed. The other methods are single points there, and the nuclei are at rest. DD-PBE0 has 1/ε∞ of exact exchange, and HISS is a double range-separated hybrid. DD-RSH-CAM has Thomas and Fermi's range here, counting the d shells, which isn't fitted to ε(q) as the published method's is. In the gaps that share is 0.288 and that range 1.29 Å⁻¹, while for ε∞ DD-PBE0's share is 1.11 over r²SCAN's ε∞ of the cell. The structures are from the one k-point (¼, ¼, ¼), and the levels and masses from a 2×2×2 mesh that includes Γ. Permittivities are by perturbation theory, with the field on a shifted 2×2×2 mesh. The middle of the smooth cutoff is at 540 eV, or 510 in the hybrids and 570 in TASK, and the ageing's trials were at 330.", "film's_making": "The film is modelled by 8 cubic, periodic and stoichiometric cells of 154 atoms, with no surface and no hydrogen of their own. A learned potential cooled each from a melt, at 10 K/ps from 1,900 to 700 K, at no pressure. r²SCAN relaxed the cells to zero pressure, though a cube keeps a shear stress of about 1 GPa, and aged them: it put a vacancy (neutral, and +2) or a proton at each O, or a hydride beside each metal atom, relaxed, undid that and relaxed again, and kept any form that was over 0.04 eV lower with no O–O or metal–metal bond. A wider search can still find lower ones. A sputtered or ALD film isn't made so, and its structure may differ.", "definitions": "The gap is from the highest filled level to the lowest empty one. The former is a localised tail state, so it isn't a Tauc gap. An edge's zero is the electrostatic potential within 0.5 Å of the O nuclei, less the free atom's, as a mean. It depends on the PAW datasets, so only changes between films in one method mean anything. Those aren't band offsets, since the zero moves with O's neighbours, as a core level does. The mass is the mean of three at the conduction band's minimum, with no carriers. The ions' part is harmonic and at fixed strain, and one soft mode can raise it greatly, so a film's is its cells' median. A metal atom is bonded to each O within 2.65 Å for In, 2.4 for Ga and 2.5 for Zn. The number of atoms that a state is spread over is the inverse of the sum of their shares' squares. Bragg strength is the mean of the three largest |⟨exp(ik·r)⟩|², and crystal-like atoms are counted by Steinhardt's q₆, each for the more ordered of the cations and the anions. A cell that passed 0.35 or 25% was dropped.", "known_errors": "In one cell of InGaZnO₄, Γ alone gave gaps within 0.05 eV (1.1%) of this mesh's in r²SCAN, TASK, HSE06, PBE0, DD-RSH-CAM and G₀W₀, and finer meshes raised r²SCAN's ε∞ by 0.4%. G₀W₀'s gap there, at Γ, was 21% wider from HSE06 than from r²SCAN. Before any ageing, eight cells of InGaZnO₄ that were three times as large had mean gaps at Γ 11 ± 4% narrower in r²SCAN and 7 ± 2% in HSE06 than eight of this size (with standard errors). So the gap isn't converged in size, probably since a larger cell holds a deeper tail state. In r²SCAN those cells were 1.3 ± 0.8% denser, and their mean bonds 0.1 to 0.2% longer. For ten cells drawn at random across the films, r²SCAN in VASP (at 600 eV, with its own PAW datasets) gave gaps at Γ 1.2 to 2.7% narrower than our DFT code's, and pressures of 0.8 to 1.1 GPa, which our DFT code's stiffnesses turn into 0.8 to 1.2% more volume. With harder datasets, at 750 eV and Γ alone, one of them had −0.6 GPa.", "lab_check": "Against measured films, r²SCAN's densities of InGaZnO₄, In₂O₃ and Ga₂O₃ were 2.3% off and the peaks of six bond lengths 0.9% (root mean squares), within our bars of 5 and 2%. Ten measured gaps, of eight compositions from In:Ga:Zn 1:0:1 to Ga₂O₃, were compared with the nearest of ours. On average HSE06's were 21% too narrow, which misses our bar of 15%, r²SCAN's 56%, TASK's 25% and those of G₀W₀ on r²SCAN 6%, while HISS's were 8% too wide, DD-PBE0's 9% and DD-RSH-CAM's 34%. A measured gap is an extrapolated onset, which leaves out the tail states that set these. HSE06's changes with composition were off by 18% of the measured changes (0.14 eV), within our bar of 50%. With no bar set, for InGaZnO₄ and Ga₂O₃ the root of DD-PBE0's ε∞ was 3 to 5% under the refractive index at 620 to 980 nm, and that ε∞ with the ions' part was 1 and 10% over the static permittivity. The masses and edges weren't checked.", "cell": 1, "structure_in_r²SCAN": {"cube's_side_Å": 12.5287, "positions_Å": ["In 8.970 4.695 7.840", "In 7.162 7.209 8.971", "In 12.084 2.949 9.393", "In 8.468 8.862 0.520", "In 0.030 6.424 11.977", "In 10.278 9.198 9.564", "In 0.609 3.066 4.648", "Ga 2.765 0.473 4.117", "Ga 7.748 1.251 2.778", "Ga 3.028 3.078 8.456", "Ga 6.317 3.643 1.362", "Ga 1.239 5.222 2.033", "Ga 5.125 1.731 6.201", "Ga 7.253 1.565 11.612", "Ga 11.082 12.069 10.354", "Ga 5.114 9.806 9.645", "Ga 0.124 5.385 6.327", "Ga 10.007 3.407 2.681", "Ga 11.930 6.114 9.034", "Ga 9.413 12.175 0.599", "Ga 5.306 4.608 4.189", "Ga 3.486 7.011 3.624", "Ga 7.266 4.233 10.137", "Ga 11.146 10.183 2.489", "Ga 0.268 9.915 7.205", "Ga 3.334 10.842 12.435", "Ga 8.030 0.297 6.109", "Ga 4.241 2.778 11.561", "Zn 3.011 5.729 6.371", "Zn 7.953 11.605 9.952", "Zn 5.773 9.049 4.489", "Zn 11.222 0.788 2.971", "Zn 9.655 6.670 10.990", "Zn 1.883 2.099 1.635", "Zn 4.955 8.567 1.329", "Zn 10.382 11.654 7.305", "Zn 7.684 3.402 4.756", "Zn 1.552 3.692 11.382", "Zn 2.551 9.747 4.626", "Zn 2.091 7.633 8.416", "Zn 7.152 6.720 5.646", "Zn 1.138 11.737 1.832", "Zn 6.265 11.176 12.281", "Zn 10.254 7.724 6.855", "Zn 7.016 10.760 2.670", "Zn 0.078 8.082 4.417", "Zn 4.717 11.521 6.507", "Zn 4.945 0.759 1.668", "Zn 4.567 8.647 7.054", "Zn 6.025 5.910 12.131", "Zn 3.046 8.054 11.481", "Zn 0.735 0.570 8.127", "Zn 10.042 5.681 4.940", "Zn 6.160 1.590 8.830", "Zn 3.563 5.563 0.552", "Zn 9.061 8.505 3.818", "Zn 3.995 5.601 9.661", "Zn 11.686 1.821 0.241", "Zn 1.489 8.490 1.667", "Zn 5.760 4.408 7.430", "Zn 10.703 6.743 2.002", "Zn 10.359 2.564 5.911", "Zn 7.971 5.847 2.579", "Zn 0.399 9.982 12.015", "Zn 0.313 11.706 4.927", "Zn 7.925 9.467 6.667", "Zn 1.712 0.731 11.260", "Zn 9.410 1.572 8.805", "Zn 9.313 4.333 0.017", "Zn 2.570 10.813 9.183", "O 8.794 7.536 2.041", "O 0.705 9.677 5.438", "O 2.755 2.059 12.370", "O 4.069 0.490 5.409", "O 4.653 12.037 0.193", "O 10.470 5.969 0.042", "O 7.120 3.397 8.498", "O 11.103 9.309 7.561", "O 11.357 11.552 3.681", "O 4.612 7.145 12.510", "O 7.127 5.812 7.365", "O 12.451 4.875 10.330", "O 4.981 7.952 3.131", "O 12.364 11.780 6.957", "O 1.656 11.597 12.375", "O 6.556 1.885 0.869", "O 5.347 8.121 9.003", "O 1.609 4.831 5.348", "O 7.825 1.388 4.668", "O 0.103 6.641 1.773", "O 2.952 5.818 2.346", "O 8.691 11.147 6.426", "O 6.345 0.466 6.938", "O 9.566 1.082 6.890", "O 5.751 3.388 5.656", "O 4.422 2.008 7.907", "O 11.729 6.626 5.325", "O 4.894 4.173 0.085", "O 5.238 3.526 2.799", "O 9.018 7.352 5.386", "O 0.984 3.544 2.629", "O 7.834 0.980 9.733", "O 7.009 5.424 4.196", "O 7.361 5.147 0.840", "O 0.308 2.206 11.246", "O 5.614 1.926 10.744", "O 1.190 1.110 4.883", "O 11.385 7.409 10.235", "O 6.529 10.530 10.467", "O 3.314 1.196 2.554", "O 1.976 11.391 3.615", "O 10.522 3.174 0.955", "O 4.278 5.901 4.882", "O 10.582 6.023 7.777", "O 8.841 8.449 11.105", "O 10.129 3.332 8.906", "O 5.897 5.504 10.228", "O 6.383 8.404 6.274", "O 10.979 2.457 3.955", "O 3.863 4.697 7.837", "O 10.971 8.555 3.311", "O 11.439 0.868 9.137", "O 6.438 12.493 2.663", "O 2.671 6.840 10.065", "O 1.643 5.100 0.137", "O 11.916 3.664 6.279", "O 4.336 10.582 8.146", "O 9.130 4.133 5.811", "O 9.378 0.641 2.117", "O 7.575 9.667 4.030", "O 1.167 8.175 12.196", "O 9.915 5.232 3.045", "O 0.785 6.176 7.856", "O 6.614 9.688 1.012", "O 3.227 9.403 1.029", "O 8.086 3.268 11.451", "O 8.124 3.127 2.759", "O 9.692 10.440 1.256", "O 3.605 9.913 10.783", "O 1.298 2.523 8.236", "O 11.730 10.392 10.641", "O 8.476 5.685 9.834", "O 1.974 8.124 3.596", "O 3.216 3.683 10.240", "O 0.158 10.030 1.499", "O 3.042 7.602 6.750", "O 1.929 0.003 9.513", "O 7.875 12.326 12.113", "O 1.420 9.463 8.502", "O 9.697 11.290 9.272", "O 8.668 8.466 8.238", "O 10.681 0.285 11.983", "O 4.302 10.019 5.347", "O 0.211 0.936 1.677"], "greatest_shear_stress_from_being_held_cubic_GPa": 1.2}, "network_in_r²SCAN": {"percent_of_atoms_by_their_number_of_bonds": {"In": {"4": 14, "5": 43, "6": 43}, "Ga": {"4": 86, "5": 14}, "Zn": {"3": 5, "4": 71, "5": 24}, "O": {"2": 1, "3": 40, "4": 58}}, "bonds'_quartiles_Å": {"In–O": [2.1, 2.167, 2.211], "Ga–O": [1.831, 1.849, 1.894], "Zn–O": [1.944, 1.989, 2.043]}, "percent_of_linked_polyhedra_that_share": {"a corner": 85, "an edge": 15, "a face": 0}, "radius_of_a_cell's_widest_void_to_the_nuclei_Å": 2.6, "Bragg_strength": 0.15, "percent_of_crystal-like_atoms": 4, "mean_Bader_charges_e": {"In": 1.93, "Ga": 1.93, "Zn": 1.31, "O": -1.3}}, "edge_states_in_HSE06": {"highest_filled": {"atoms_that_it_is_spread_over": 5, "percent_on": {"In": 0, "Ga": 1, "Zn": 20, "O": 79}}, "lowest_empty": {"atoms_that_it_is_spread_over": 121, "percent_on": {"In": 11, "Ga": 12, "Zn": 29, "O": 49}}}, "warnings_on_these_values": ["permittivities: soft_polar_mode"], "values": {"gap, in eV": {"r²SCAN": 1.19, "TASK": 2.11, "HSE06": 2.36, "HISS": 3.23, "DD-PBE0": 3.43, "DD-RSH-CAM": 4.23, "G₀W₀ on r²SCAN": 2.9}, "valence edge against a reference at the O atoms, in eV": {"r²SCAN": -9.81, "TASK": -10.23, "HSE06": -10.68, "HISS": -11.67, "DD-PBE0": -11.37, "DD-RSH-CAM": -12.22}, "conduction edge against a reference at the O atoms, in eV": {"r²SCAN": -8.62, "TASK": -8.12, "HSE06": -8.32, "HISS": -8.44, "DD-PBE0": -7.94, "DD-RSH-CAM": -7.98}, "electron's effective mass, in m₀": {"r²SCAN": 0.254, "TASK": 0.328, "HSE06": 0.29}, "optical permittivity ε∞": {"r²SCAN": 3.91, "DD-PBE0": 3.44}, "ions' part of the static permittivity": {"r²SCAN": 8.1}, "density, in g/cm³": {"r²SCAN": 5.37}, "mean In–O bond, in Å": {"r²SCAN": 2.173}, "mean Ga–O bond, in Å": {"r²SCAN": 1.872}, "mean Zn–O bond, in Å": {"r²SCAN": 2.011}, "mean number of bonds of In": {"r²SCAN": 5.29}, "mean number of bonds of Ga": {"r²SCAN": 4.14}, "mean number of bonds of Zn": {"r²SCAN": 4.19}, "mean number of bonds of O": {"r²SCAN": 3.57}}, "ageing_in_r²SCAN": {"trials": 498, "of_which_lowered_the_cell": 5, "lower_forms_taken": 4, "each_cell's_fall_in_energy_eV": [0.48], "like_trials_afterwards_at_random_sites": 24, "falls_of_over_0.04_eV_in_those": []}, "note_on_the_runs": "A run of the ageing, or of its test, holds dozens to hundreds of relaxations, of which only the longest gives the steps and atoms below. A figure in a warning there is one run's.", "run_times": ["anneals by molecular dynamics, and relaxations with a learned potential, and not DFT, 7 runs (154 atoms): 130 to 1,125 s each on one shared H100.", "r²SCAN relaxation of the atoms and the volume, in our DFT code (154 atoms): 32 s on 16 vCPUs (AMD EPYC).", "r²SCAN relaxations that age the cell, in our DFT code, 2 runs (153 atoms): 556 to 1,214 s each on one H200.", "r²SCAN relaxation of the atoms and the volume, in our DFT code, 2 runs (154 atoms): 13 to 19 s each on one H200.", "permittivities by perturbation theory, in r²SCAN and then DD-PBE0, in our DFT code (154 atoms): 136 s on one H200.", "single points in r²SCAN, TASK, HSE06, HISS, DD-PBE0, DD-RSH-CAM, with the search for lower states, in our DFT code (154 atoms): 167 s on one H200.", "G₀W₀ on r²SCAN, in our DFT code (154 atoms): 33 s on one H200.", "effective masses by perturbation theory, in r²SCAN, TASK and HSE06, in our DFT code (154 atoms): 26 s on one H200.", "r²SCAN relaxations that test the cell's ageing, in our DFT code (153 atoms): 101 s on one H200."]}